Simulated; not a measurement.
{"formula": "SrInSn", "space_group": "P6_3/mmc", "property": "surface energy and work function", "of": {"face": "(0 0 0 1)", "termination": "half a plane of Sr, with Sn at 2.07 Å beneath it as cut"}, "method": {"name": "r²SCAN on a slab", "program": "dft", "known_error": "In our r²SCAN tests, work functions were 0.2 eV too low on average and up to 0.7 (37 faces of 16 crystals), and five elements' mean surface energies within 21% of measurement; compounds' are untested."}, "notes": ["The surface stress is rough: in our test on one face of a metal, it went from 0.8 to 1.9 N/m with the mesh and the thickness.", "The cut leaves half of one plane on each side, and a face that ends in a whole plane can have very different values.", "The cut breaks 14.9 Sr–Sn (3.47 Å) bonds per nm², for the two new faces together.", "The slab is bare and stoichiometric. A learned potential (PET-OMat) chose its cut and starting positions, from which r²SCAN relaxed it. A reconstruction may have been missed, and no other thickness was tried.", "The values leave out spin–orbit coupling."], "values": {"surface_energy_J_per_m2": 0.69, "work_function_eV": 1.96, "tensile_surface_stress_averaged_over_directions_N_per_m": -0.3, "outer_atoms_move_out_from_slab_middle_A": {"Sr": -0.46}}, "structure": {"cell": {"a": 4.815, "c": 18.874}, "sites": [["Sr", "2a", 0, 0, 0], ["Sr", "2b", 0, 0, 0.25], ["In", "4f", "1/3", "2/3", 0.1585], ["Sn", "4f", "1/3", "2/3", 0.6099]], "relaxed_in": "r²SCAN", "starting_structure": "a calculated one from the Open Quantum Materials Database", "slab": {"atoms": 24, "thickness_A": 18.9, "surface_cell": {"a": 4.81, "b": 8.34, "gamma": 90.0}}}, "ground_state": {"method": "r²SCAN", "program": "dft", "energy_above_hull_meV_per_atom": 0, "magnetic_order": "none"}, "run_times": {"this_property": ["The learned potential PET-OMat, first guess at the structure, which DFT may not use (12 atoms): 8 s on 4 vCPUs (AMD EPYC).", "The learned potential PET-OMat, screening and relaxations of candidate slabs, 3 runs (at most 112 atoms): from 23 s (1 face) to 4.7 min (14 faces) on 16 vCPUs (AMD EPYC), summing to 5.9 min.", "r²SCAN relaxation in a fixed cell, 4 runs (cell with vacuum): from 30 s (24 atoms, 40 k-points, 5 steps) to 2.3 min (36 atoms, 16 k-points, 7 steps) on 16 vCPUs, summing to 5.3 min.", "r²SCAN single point, 7 runs: from 29 s (12 atoms, 756 k-points) to 1.9 min (48 atoms, 36 k-points, cell with vacuum) on 16 vCPUs, summing to 7.4 min.", "Together these used 5.0 vCPU-hours.", "These runs were for 4 cuts of its faces together."]}}